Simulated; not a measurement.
{"formula": "LiGaSi2O6", "space_group": "C2/c", "property": "point defect", "of": {"defect": "N on O's site", "site": ["O", "8f", 0.114, 0.4159, 0.1444]}, "method": {"name": "DD-RSH-CAM supercell at one k-point, with the atoms held where r²SCAN left them after a search in PBEsol, and corrected for its size", "program": "VASP 6.6.1, with our DFT code for the band gap and the permittivities, and pydefect 0.10.1 for the correction", "known_error": "Four deep acceptors' levels were 0.4 to 1.2 eV deeper than measured."}, "notes": ["Each charge's spin was chosen at a k-point that splits degenerate levels, and in PBEsol unless another came close there, so a higher one may be the true one. Only the nearest neighbours are listed, so longer bonds may be left out.", "The remaining notes are on the crystal's structure and ground state.", "The gap in r²SCAN is typically 20 to 30% too narrow, by our tests."], "caution": "Some of these results are doubtful; see the notes after them.", "structure": {"cell": {"a": 9.563, "b": 8.594, "c": 5.274, "beta": 110.34}, "sites": [["Li", "4e", 0, 0.243, 0.25], ["Ga", "4e", 0, 0.5987, 0.25], ["Si", "8f", 0.2026, 0.0912, 0.7383], ["O", "8f", 0.114, 0.4159, 0.1444], ["O", "8f", 0.133, 0.2616, 0.6707], ["O", "8f", 0.1432, -0.0034, 0.4537]], "relaxed_in": "r²SCAN", "starting_structure": "a measured one from the Crystallography Open Database"}, "values": {"host_band_gap_eV": 8.82, "stable_charges": [1, 0, -1], "transition_levels": [{"charges": "+1/0", "above_valence_band_eV": 2.48, "below_conduction_band_eV": 6.33}, {"charges": "0/-1", "above_valence_band_eV": 4.05, "below_conduction_band_eV": 4.77}]}, "ground_state": {"method": "r²SCAN", "program": "our DFT code", "energy_above_hull_meV_per_atom": 13, "magnetic_order": "none"}, "notes_on_the_results": {"notes": ["The perfect crystal gains by a distortion that a defect or a carrier set off in another calculation, so it is probably unstable at 0 K, and these numbers are for the undistorted form.", "Charges from +1 to −1 were calculated, in a supercell of 80 atoms whose images lie 9.6 Å apart. There, at one mean-value k-point, away from Γ, VASP relaxed 13 defect structures with PBEsol, and then, with r²SCAN, the best at each charge that the defect held. A relaxation stops, often at its first step in the second functional, once it is predicted to gain under 4 meV more in the first or 8 meV in the second, and that gain is counted. One that runs out of steps may have up to 50 meV left. The size correction (after Kumagai and Oba) uses a static permittivity of 7.3 to 9.6 by axis. Of three sites it is on the one that is lowest at a charge of −1, by 0.45 and 0.80 eV in PBEsol. Its other charges were started only there, and on another site its levels may differ.", "VASP then ran DD-RSH-CAM on three of the defect's structures and on the perfect cell, with the atoms held. Those are the states that were stable in r²SCAN or might become so, and the hybrid hasn't tested any other charge. The valence-band top is the perfect cell's highest level, moved by r²SCAN's step from its k-point to the true top, and the gap of 8.8 eV is DD-RSH-CAM's by our DFT code. DD-RSH-CAM's share of exact exchange falls from 100% at short range to 34% at long range, which is the inverse of the crystal's electronic permittivity, and is half way between at 0.3 Å.", "As the Fermi level rises through the gap, the defect's charge goes from +1 to 0, then −1. (+1/0) lies 2.48 eV above the valence-band top and 6.33 eV below the conduction-band bottom. (0/−1) lies 4.05 eV above the valence-band top and 4.77 eV below the conduction-band bottom.", "Counting from the valence-band top, the study from r²SCAN's energies, in HSE06's gap of 6.5 eV, has (+1/0) at 1.06 eV; (0/−1) at 2.71 eV. That puts (+1/0) 5.46 eV and (0/−1) 3.81 eV below HSE06's conduction-band bottom.", "At a charge of −1, it has 1 Si at 1.66 Å, 2 Ga at 1.89 to 1.94 Å and 1 Li at 1.98 Å, where O had 1 Si at 1.65 Å, 2 Ga at 1.99 to 2.09 Å and 1 Li at 2.03 Å. At a charge of 0, with one unpaired electron and 82% of the atoms' spin on one N, it has 1 Si at 1.73 Å and 2 Ga at 1.97 to 2.02 Å, where O had 1 Si at 1.65 Å, 2 Ga at 1.99 to 2.09 Å and 1 Li at 2.03 Å (of which 1 Li is now 2.47 Å away). At a charge of +1, with two unpaired electrons and 80% of the atoms' spin on one N, it has 1 Si at 1.77 Å and 2 Ga at 2.08 to 2.29 Å, where O had 1 Si at 1.65 Å, 2 Ga at 1.99 to 2.09 Å and 1 Li at 2.03 Å (of which 1 Li is now 2.56 Å away).", "At a charge of +1, DD-RSH-CAM leaves a force of 1.3 eV/Å, net of any in the perfect cell, on an atom, so that state might gain up to some tenths of an eV by relaxing.", "In the study in r²SCAN, the last hole at a charge of +1 is bound hardly more deeply, if at all, than one that traps itself in the perfect crystal, which gains 1.00 eV with its self-interaction avoided. So it may belong or pass to the host, and that charge may not be stable. In our tests on nine oxides of Zn, Cd or main-group metals, DD-RSH-CAM's gap was always wider than the measured one, by 0.7 eV on average. So this gap may be too wide, and levels may lie nearer one edge or both than is given.", "Another form of this crystal is 1 meV per atom lower, so this one may be unstable to a distortion that this supercell can't hold."]}, "run_times": {"this_property": ["Our DFT code, r²SCAN DFPT permittivity and Born charges with their ground state (20 atoms, 48 k-points, further k-points of its own for the field's response): 15 s on 16 vCPUs (AMD EPYC).", "Our DFT code, RPA@r²SCAN dielectric matrix at one q-point with its ground state (20 atoms, 3 k-points, 848 empty bands, 150 eV screening cutoff): 9 s on 16 vCPUs (AMD EPYC).", "Our DFT code, DD-RSH-CAM single point (20 atoms, 30 k-points): 39 s on 16 vCPUs (Intel Xeon).", "Our DFT code, DD-RSH-CAM's screened stand-in single point with band energies (20 atoms, 30 k-points, bands at 1 k-point): 56 s on 16 vCPUs (AMD EPYC).", "Our DFT code, r²SCAN single point (20 atoms, 48 k-points): 9 s on 4 vCPUs (AMD EPYC).", "Our DFT code, HSE06 single point with band energies (20 atoms, 30 k-points, bands at 1 k-point): 46 s on 16 vCPUs (AMD EPYC).", "Our DFT code, r²SCAN single point with band energies (20 atoms, 96 k-points, bands at 4 k-points): 13 s on 4 vCPUs (AMD EPYC).", "Our DFT code, r²SCAN DFPT Γ-point phonons, permittivity and Born charges with their ground state (20 atoms, 48 k-points, further k-points of its own for the field's response): 27 s on 16 vCPUs (AMD EPYC).", "pydefect, finite-size charge corrections, 14 runs: 2 to 3 s each on 4 vCPUs (AMD EPYC), summing to 29 s.", "Its runs, timed or not, include those on the perfect crystal, and the semilocal search for the defect's structures."]}}